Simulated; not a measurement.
{"formula": "ZrAuIn", "space_group": "F-43m", "property": "point defect", "of": {"defect": "B on In's site"}, "method": {"name": "r²SCAN supercell at one k-point, searched from several starting structures in PBEsol, corrected for its size, and set against HSE06's band edges", "program": "VASP 6.6.1, with our DFT code for the band edges and the permittivity, and pydefect 0.10.1 for the correction"}, "notes": ["The remaining notes are on the crystal's structure and ground state.", "In an intermetallic compound, boride, carbide or silicide of a transition metal, the gap in r²SCAN can be too wide as well as too narrow.", "With spin–orbit coupling a gap in r²SCAN is usually too narrow, so it needn't be nearer the real one than the gap without."], "caution": "Some of these results are doubtful; see the notes after them.", "values": {"host_band_gap_eV": 0.68, "stable_charges": [0], "transition_levels": [], "formation_energy_with_fermi_level_at_valence_band_top_eV": {"+2": 4.33, "+1": 4.11, "0": 3.92}, "formation_energy_with_fermi_level_in_mid_gap_eV": 3.92, "growth_for_these_energies": {"favours_the_defect": "most", "chemical_potentials_from_elements_at_0_K_eV": {"B": -0.99, "In": -0.29}, "in_equilibrium_with": ["solid ZrAu₂ from the Materials Project", "solid ZrB₂ from the Materials Project"]}}, "structure": {"cell": {"a": 6.467}, "sites": [["Zr", "4a", 0, 0, 0], ["Au", "4c", 0.25, 0.25, 0.25], ["In", "4b", 0.5, 0.5, 0.5]], "relaxed_in": "r²SCAN", "starting_structure": "a calculated one from the Materials Project"}, "ground_state": {"method": "r²SCAN", "program": "our DFT code", "energy_above_hull_meV_per_atom": 0, "magnetic_order": "none"}, "notes_on_the_results": {"notes": ["Charges from +2 to −2 were calculated, in a supercell of 48 atoms whose images lie 11.2 Å apart. There, at one mean-value k-point, away from Γ, VASP relaxed 16 defect structures with PBEsol, and then, with r²SCAN, the best at each charge that the defect held. A relaxation stops, often at its first step in the second functional, once it is predicted to gain under 4 meV more in the first or 8 meV in the second, and that gain is counted. One that runs out of steps may have up to 50 meV left. The size correction (after Kumagai and Oba) uses a static permittivity of 24.", "Aligned by the mean electrostatic potential, HSE06's valence-band top lies 0.16 eV below r²SCAN's, and its conduction-band bottom 0.07 eV below r²SCAN's, whose gap is 0.59 eV with the supercell's settings. These values leave out spin–orbit coupling, which narrows the ground state's gap by 0.12 eV. Unless it is said below, a deep level stays put while those edges move, so its depth changes by that edge's shift.", "The defect is neutral at every Fermi level, with no level in the gap. No positive state was found to be stable in the gap (though the crossing (+1/0) lies only 0.19 eV inside the valence band).", "At a charge of 0, it has 4 Au at 2.63 to 2.67 Å and 6 Zr at 3.16 to 3.19 Å, where In had 4 Au at 2.80 Å and 6 Zr at 3.23 Å.", "At a charge of +2 it or the atoms near it can rearrange, but the best such structure that was found misses being stable by 0.41 eV where it comes nearest: it has 3 Au at 2.41 to 2.44 Å and 3 Zr at 2.80 to 2.86 Å, where In had 4 Au at 2.80 Å and 6 Zr at 3.23 Å (of which 3 Zr are now 3.74 to 3.80 Å away and 1 Au is now 3.55 Å away), and lies 0.8 Å off the site.", "At a charge of +1, where it isn't stable, the last carriers may be the band's own, which only so small a cell holds near the defect. An electron that might trap itself beside it wasn't sought. Only the nearest neighbours are listed, so longer bonds may be left out."], "on_the_method": {"known_error": "This sort of defect wasn't checked systematically, but donors' levels deeper than 0.1 eV were 0.4 eV from measured ones on average, and anion vacancies' 0.6 eV; formation energies were 0.5 eV off for Schottky and Frenkel pairs, nearly all in halides, and a like calculation of neutral oxygen vacancies was 0.8 eV off."}}, "run_times": {"this_property": ["Our DFT code, r²SCAN single point (3 atoms, 5×5×5 k-mesh): 4 s on 4 vCPUs (AMD EPYC).", "Our DFT code, HSE06 single point with band energies (3 atoms, 6×6×6 k-mesh, bands at 1 k-point): 14 s on 16 vCPUs (AMD EPYC).", "Our DFT code, r²SCAN single point with band energies (3 atoms, 7×7×7 k-mesh, bands at 4 k-points): 5 s on 4 vCPUs (AMD EPYC).", "Our DFT code, r²SCAN DFPT Γ-point phonons, permittivity and Born charges with their ground state (3 atoms, 8×8×8 k-mesh, further k-points of its own for the field's response): 15 s on 4 vCPUs (Intel Xeon 6975P-C).", "pydefect, finite-size charge corrections, 15 runs: 2 s each on 4 vCPUs (AMD EPYC), summing to 30 s.", "Its runs, timed or not, include those on the perfect crystal, and any on an element, but not those behind its hull of competing phases."]}}